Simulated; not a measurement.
{"material": "amorphous La₀.₆Ga₀.₄O₁.₅ on GaN", "family": "amorphous insulators on GaN and silicon carbide", "design": {"channel": "GaN", "host": "La", "guest": "Ga", "share": 0.4, "nitrogen": 0}, "what": "one cell of amorphous La₀.₆Ga₀.₄O₁.₅", "formula": "Ga16La24O60", "method": "Quenched from the melt with the learned potential PET-MAD, which also gave the vibrations, and relaxed with its cell in r²SCAN (our DFT code). The gap with vibrations is from one snapshot, so its difference from the gap at rest is noisy. A gap is at Γ. It passes over one filled level for every 20 anions, and up to as many empty ones that are spread over fewer than ten atoms. The optical permittivity is from r²SCAN in VASP.", "check_against_measurements": {"summary": "Barriers for holes were compared with 18 photoemission values from three groups, mostly of simple oxides on GaN. A change of insulator within one group's values was 0.63 eV off, against 1.03 eV for predicting no change, but among the metal oxides alone it was hardly better than predicting no change. Barriers for electrons failed the same check (1.6 eV off, no better than no change), and oxynitrides, the interface's own dipole and the other properties are unchecked.", "properties": {"barrier for holes": {"bar": "missed, with an error in a change of 0.63 eV, where 0.5 was allowed and predicting no change gives 1.03", "least_change_taken_as_resolved": "0.65 eV"}}, "failed": {"barrier for electrons": "an error in a change of 1.63 eV, against a bar of 0.50 and 1.60 for predicting no change"}}, "known_limit": "Against 12 measured cases on GaN and SiC, ten of this method's conduction edges were within about 0.8 eV, as often high as low. MgO's was about 3 eV too low, and that of an oxide of Al and Ti 1.5 eV too high. So a change in the barrier for electrons between insulators was no better than predicting none.", "caveats": ["By our own rule, a cell is partly crystallised if its cations' strongest Bragg peak is over half a perfect crystal's. Glassy ones have 0.15 to 0.4 of it, and some lie between.", "The hybrid's gaps of these glasses can miss those of real films by about 2 eV either way. Silica's is 9.9 eV against a measured 8.9 (Afanas'ev and Stesmans, 2000), and MgO's barriers on GaN are 2.3 eV for holes and 0.1 for electrons, against a measured 1.2 and 2.8 (Supardan and colleagues, 2019)."], "quench_ps": 14.1, "partly_crystallised": false, "density_g_cm3": 5.564, "optical_permittivity_zz": 3.756, "gap_ev": {"r2scan": 3.613, "hse06": 4.618, "dielectric_dependent_pbe0": 5.498, "dielectric_dependent_pbe0_with_vibrations": 5.373}, "cations": {"Ga": {"anions_around": 4.062, "median_bond_angstrom": 1.853}, "La": {"anions_around": 6.375, "median_bond_angstrom": 2.478}}, "largest_force_left_ev_angstrom": 0.039, "structure_from_learned_potential": {"lattice_angstrom": [[11.693, 0.0, 0.0], [0.0, 11.693, 0.0], [0.0, 0.0, 11.693]], "sites_fractional": [["O", 0.2466, 0.2865, 0.3813], ["Ga", 0.975, 0.1305, 0.9665], ["La", 0.1488, 0.1863, 0.2377], ["Ga", 0.4258, 0.4687, 0.9366], ["O", 0.8044, 0.6049, 0.2429], ["O", 0.0331, 0.8376, 0.2308], ["O", 0.8691, 0.9136, 0.7758], ["Ga", 0.8849, 0.3484, 0.0661], ["Ga", 0.7305, 0.6032, 0.8489], ["La", 0.9519, 0.3779, 0.7423], ["O", 0.7636, 0.3643, 0.6836], ["O", 0.3046, 0.4954, 0.5493], ["Ga", 0.9425, 0.57, 0.9593], ["La", 0.2494, 0.9351, 0.7032], ["O", 0.5235, 0.2855, 0.68], ["O", 0.8786, 0.5765, 0.807], ["O", 0.9822, 0.7217, 0.9893], ["O", 0.353, 0.0897, 0.6034], ["La", 0.6208, 0.461, 0.6086], ["O", 0.8989, 0.7714, 0.5957], ["La", 0.4586, 0.1596, 0.124], ["Ga", 0.6769, 0.0548, 0.3546], ["O", 0.0539, 0.6824, 0.4297], ["O", 0.3012, 0.7326, 0.667], ["O", 0.385, 0.602, 0.8654], ["La", 0.6648, 0.278, 0.8442], ["O", 0.6242, 0.4765, 0.3774], ["La", 0.3135, 0.2536, 0.7187], ["O", 0.0099, 0.0845, 0.3458], ["Ga", 0.7383, 0.6827, 0.1187], ["O", 0.768, 0.1812, 0.4012], ["O", 0.0125, 0.2517, 0.0662], ["La", 0.0114, 0.6209, 0.2356], ["O", 0.9547, 0.2895, 0.5095], ["O", 0.8019, 0.9553, 0.3556], ["O", 0.3034, 0.3912, 0.8684], ["O", 0.838, 0.3465, 0.9173], ["Ga", 0.3236, 0.6144, 0.1697], ["O", 0.3426, 0.7691, 0.161], ["O", 0.596, 0.0326, 0.217], ["O", 0.973, 0.4802, 0.0837], ["La", 0.2851, 0.7005, 0.4744], ["La", 0.7114, 0.9453, 0.9267], ["O", 0.1727, 0.6113, 0.1173], ["La", 0.5292, 0.8327, 0.189], ["O", 0.6478, 0.7536, 0.3652], ["Ga", 0.4508, 0.9695, 0.9177], ["O", 0.4429, 0.931, 0.7643], ["O", 0.538, 0.8506, 0.9739], ["Ga", 0.5686, 0.7854, 0.495], ["O", 0.7084, 0.755, 0.8007], ["O", 0.0394, 0.5569, 0.6324], ["La", 0.4927, 0.7263, 0.7678], ["O", 0.5389, 0.3658, 0.9752], ["O", 0.77, 0.5831, 0.0014], ["O", 0.5485, 0.0954, 0.9294], ["O", 0.5419, 0.6551, 0.5798], ["O", 0.4334, 0.8334, 0.4274], ["O", 0.331, 0.9845, 0.0166], ["Ga", 0.9441, 0.6305, 0.5341], ["O", 0.308, 0.078, 0.243], ["O", 0.9299, 0.04, 0.5775], ["O", 0.7291, 0.0965, 0.7549], ["O", 0.3314, 0.5674, 0.32], ["O", 0.2586, 0.2259, 0.0621], ["La", 0.2303, 0.5443, 0.7389], ["La", 0.1738, 0.4183, 0.0271], ["La", 0.3544, 0.0184, 0.4187], ["La", 0.8267, 0.3733, 0.3637], ["O", 0.6454, 0.8803, 0.6006], ["Ga", 0.7734, 0.8292, 0.6726], ["La", 0.8878, 0.9651, 0.1849], ["O", 0.5866, 0.6483, 0.1488], ["Ga", 0.8817, 0.0664, 0.7247], ["O", 0.0804, 0.5126, 0.8777], ["Ga", 0.2253, 0.0968, 0.9762], ["O", 0.1493, 0.3495, 0.6779], ["O", 0.9746, 0.1581, 0.8116], ["Ga", 0.7085, 0.613, 0.3708], ["La", 0.603, 0.4479, 0.1484], ["O", 0.8107, 0.5606, 0.4865], ["La", 0.4079, 0.4026, 0.3875], ["O", 0.7735, 0.3396, 0.1724], ["O", 0.1599, 0.8327, 0.8562], ["O", 0.494, 0.3086, 0.2388], ["O", 0.2406, 0.1041, 0.8229], ["O", 0.6067, 0.5304, 0.7948], ["O", 0.01, 0.4362, 0.3201], ["La", 0.558, 0.0742, 0.6432], ["O", 0.7519, 0.8362, 0.1023], ["O", 0.841, 0.0653, 0.0141], ["O", 0.196, 0.8991, 0.5015], ["La", 0.1203, 0.4041, 0.4851], ["La", 0.1709, 0.8252, 0.0582], ["Ga", 0.9124, 0.1447, 0.4609], ["O", 0.0885, 0.0338, 0.0326], ["La", 0.0059, 0.8906, 0.4393], ["O", 0.3781, 0.4898, 0.0898], ["O", 0.5527, 0.0629, 0.4521], ["La", 0.0007, 0.7505, 0.7951]]}, "structure_after_r2scan": {"lattice_angstrom": [[11.628, -0.146, -0.019], [-0.146, 11.75, -0.095], [-0.019, -0.095, 11.819]], "sites_fractional": [["O", 0.2397, 0.2995, 0.3659], ["Ga", 0.9773, 0.1309, 0.9669], ["La", 0.1511, 0.18, 0.2332], ["Ga", 0.4271, 0.4717, 0.9391], ["O", 0.8057, 0.6165, 0.2425], ["O", 0.0355, 0.8384, 0.2283], ["O", 0.8686, 0.9172, 0.7743], ["Ga", 0.8852, 0.3469, 0.0669], ["Ga", 0.7327, 0.6006, 0.849], ["La", 0.9509, 0.3758, 0.7419], ["O", 0.7612, 0.3696, 0.6839], ["O", 0.305, 0.4958, 0.546], ["Ga", 0.9465, 0.5656, 0.9588], ["La", 0.2539, 0.9312, 0.7049], ["O", 0.5209, 0.2821, 0.683], ["O", 0.8811, 0.5736, 0.8077], ["O", 0.9866, 0.7185, 0.9888], ["O", 0.3542, 0.087, 0.601], ["La", 0.6177, 0.4623, 0.6098], ["O", 0.8981, 0.7704, 0.5973], ["La", 0.4606, 0.1562, 0.1284], ["Ga", 0.6783, 0.047, 0.3536], ["O", 0.05, 0.6873, 0.43], ["O", 0.3015, 0.7288, 0.6734], ["O", 0.386, 0.6033, 0.8704], ["La", 0.6604, 0.2814, 0.8436], ["O", 0.6232, 0.4793, 0.3711], ["La", 0.3127, 0.2514, 0.7171], ["O", 0.0123, 0.0852, 0.3492], ["Ga", 0.7431, 0.6841, 0.1141], ["O", 0.7694, 0.1757, 0.3974], ["O", 0.0142, 0.253, 0.0672], ["La", 0.0135, 0.6203, 0.2374], ["O", 0.9497, 0.2896, 0.5123], ["O", 0.8029, 0.9497, 0.3522], ["O", 0.3051, 0.3904, 0.8684], ["O", 0.8384, 0.344, 0.919], ["Ga", 0.321, 0.6195, 0.1671], ["O", 0.3443, 0.7732, 0.1565], ["O", 0.5956, 0.0279, 0.2173], ["O", 0.974, 0.48, 0.0844], ["La", 0.2733, 0.6976, 0.4814], ["La", 0.7131, 0.9498, 0.9239], ["O", 0.1715, 0.612, 0.1122], ["La", 0.5339, 0.8305, 0.1804], ["O", 0.6382, 0.7505, 0.3663], ["Ga", 0.4536, 0.9726, 0.9177], ["O", 0.4486, 0.9327, 0.7656], ["O", 0.5385, 0.8533, 0.9706], ["Ga", 0.5664, 0.7818, 0.4993], ["O", 0.7139, 0.7522, 0.802], ["O", 0.042, 0.558, 0.6284], ["La", 0.4947, 0.7259, 0.7714], ["O", 0.5396, 0.371, 0.9757], ["O", 0.7727, 0.5813, 1.0], ["O", 0.5533, 0.0983, 0.9358], ["O", 0.55, 0.6535, 0.587], ["O", 0.4261, 0.8278, 0.4467], ["O", 0.333, 0.9863, 0.0148], ["Ga", 0.9437, 0.6303, 0.5347], ["O", 0.3102, 0.0757, 0.2464], ["O", 0.9267, 0.0419, 0.5769], ["O", 0.7294, 0.0999, 0.7552], ["O", 0.3181, 0.5785, 0.3174], ["O", 0.2625, 0.2245, 0.0618], ["La", 0.2303, 0.5411, 0.7405], ["La", 0.1754, 0.4156, 0.0261], ["La", 0.3533, 0.0088, 0.4195], ["La", 0.8205, 0.372, 0.368], ["O", 0.6463, 0.8789, 0.6037], ["Ga", 0.7727, 0.8268, 0.6731], ["La", 0.8912, 0.9626, 0.1834], ["O", 0.5898, 0.6479, 0.1415], ["Ga", 0.8816, 0.0685, 0.7237], ["O", 0.0796, 0.503, 0.8777], ["Ga", 0.2281, 0.0959, 0.9744], ["O", 0.1502, 0.3495, 0.676], ["O", 0.9765, 0.1594, 0.814], ["Ga", 0.7088, 0.6165, 0.3695], ["La", 0.6075, 0.449, 0.1467], ["O", 0.8072, 0.5628, 0.4853], ["La", 0.4031, 0.4165, 0.3744], ["O", 0.7755, 0.3411, 0.1746], ["O", 0.1569, 0.8364, 0.8552], ["O", 0.4924, 0.3121, 0.2359], ["O", 0.2459, 0.1027, 0.8232], ["O", 0.6048, 0.529, 0.7958], ["O", 0.9991, 0.4454, 0.3307], ["La", 0.5596, 0.0722, 0.6401], ["O", 0.7542, 0.8369, 0.0954], ["O", 0.8439, 0.0645, 0.0174], ["O", 0.1906, 0.8966, 0.508], ["La", 0.1179, 0.4022, 0.4848], ["La", 0.1698, 0.8251, 0.0562], ["Ga", 0.9126, 0.144, 0.4608], ["O", 0.0896, 0.0348, 0.0318], ["La", 0.0018, 0.8911, 0.4408], ["O", 0.3779, 0.4935, 0.092], ["O", 0.5547, 0.0515, 0.4511], ["La", 0.9943, 0.7538, 0.7982]]}, "run_times": ["r²SCAN and HSE06 on the channel's crystal in our DFT code (4 atoms): 11 s on 16 vCPUs (Intel Xeon).", "melt, quench and vibrations of the glass with PET-MAD, 6 runs (100 atoms): 925 to 2,149 s each on 4 vCPUs (AMD EPYC, Intel Xeon).", "r²SCAN relaxation of the glass in our DFT code, 6 runs (100 atoms): 144 to 600 s each on 16 vCPUs (AMD EPYC).", "levels of the glass in our DFT code, once with HSE06 and twice with dielectric-dependent PBE0, 6 runs (100 atoms): 343 to 1,923 s each on 16 vCPUs (AMD EPYC, Intel Xeon).", "melt and quench of the insulator on the channel with PET-MAD, 10 runs (282 atoms): 697 to 1,788 s each on 16 vCPUs (AMD EPYC, Intel Xeon).", "r²SCAN relaxation of the stack in our DFT code, 10 runs (372 atoms): 405 to 843 s each on 16 vCPUs (AMD EPYC, Intel Xeon)."]}